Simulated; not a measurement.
{"formula": "Ga3Te3I", "space_group": "Pnma", "property": "orbital make-up of the electronic states", "method": {"name": "r²SCAN+rVV10, with Löwdin's projections of the states", "program": "our DFT code", "known_error": "In our tests on 61 crystals, our DFT code and VASP agreed within 0.05 eV on a centre and 1 point on a share nine times in ten, but another choice of orbitals often changes a share by 10 to 60% of itself, and typically moves a centre by 0.1 eV, or by 0.3 for an early metal's d and 0.7 for a metal's p."}, "notes": ["Our DFT code projects the states on free atoms' orbitals, made orthogonal by Löwdin's method, and our own script averages over energy, so counts and shares are approximate.", "A shell's centre is the mean energy of the middle 80% of its filled states, over all its element's atoms, and its marks are the means around their 10% and 90% points. Its count includes its share of the bonds, so a formally empty shell has one too.", "Energies are from the valence-band top, and states are counted down to −17 eV. A shell may have gaps between its marks, so its centre is a mean and needn't be a level. Weight in a distant band can pull a mark far out, and the centre too.", "The shares of the highest filled and the lowest empty state are means over any states that are degenerate with them. Those within 0.3 eV can differ, since a flatter band nearby can outweigh that state.", "The rest of the states lies in shells that aren't named, such as most elements' outer s, or in no orbital, as between the atoms.", "These states are calculated without spin–orbit coupling, which would split I 5p and Te 5p.", "The remaining notes are on the crystal's structure and ground state.", "The gap in r²SCAN+rVV10 is typically 20 to 30% too narrow, by our tests."], "structure": {"cell": {"a": 11.205, "b": 4.1, "c": 19.59}, "sites": [["Ga", "4c", 0.0584, 0.25, 0.0996], ["Ga", "4c", 0.1605, 0.25, 0.6325], ["Ga", "4c", 0.1729, 0.25, 0.9939], ["Te", "4c", 0.0838, 0.25, 0.8686], ["Te", "4c", 0.1722, 0.25, 0.4983], ["Te", "4c", 0.2325, 0.25, 0.1926], ["I", "4c", 0.4433, 0.25, 0.8295]], "relaxed_in": "r²SCAN+rVV10", "starting_structure": "a measured one from the Crystallography Open Database"}, "values": {"filled_shells": {"Ga 4s": {"electrons_per_atom": 1.2, "centre_eV": -6.4, "lower_mark_eV": -11.6, "upper_mark_eV": -3.0}, "Ga 4p": {"electrons_per_atom": 1.9, "centre_eV": null, "lower_mark_eV": null, "upper_mark_eV": -1.0}, "Te 5s": {"electrons_per_atom": 1.7, "centre_eV": -10.74, "lower_mark_eV": -12.0, "upper_mark_eV": -5.6}, "Te 5p": {"electrons_per_atom": 4.1, "centre_eV": -2.39, "lower_mark_eV": null, "upper_mark_eV": -0.8}, "I 5p": {"electrons_per_atom": 5.3, "centre_eV": -1.8, "lower_mark_eV": -3.9, "upper_mark_eV": -0.6}}, "shares_within_0.3_eV_of_the_valence_band_top_percent": {"Te 5p": 53, "I 5p": 21, "Ga 4p": 18, "Ga 4s": 4, "Te 5s": 2, "the rest": 2}, "shares_within_0.3_eV_of_the_conduction_band_bottom_percent": {"Te 5p": 38, "Ga 4s": 38, "Ga 4p": 12, "Te 5s": 6, "I 5p": 1, "the rest": 6}, "shares_of_the_highest_filled_state_percent": {"Te 5p": 62, "Ga 4p": 21, "I 5p": 9, "Ga 4s": 4, "Te 5s": 2, "the rest": 2}, "shares_of_the_lowest_empty_state_percent": {"Ga 4s": 40, "Te 5p": 36, "Ga 4p": 10, "Te 5s": 8, "I 5p": 1, "the rest": 6}}, "ground_state": {"method": "r²SCAN+rVV10", "program": "our DFT code", "energy_above_hull_meV_per_atom": 0, "magnetic_order": "none"}, "notes_on_the_results": {"notes": ["Part of Ga 4p lies far down, among the s bands, which pull its lower mark down to −11.3 eV, and can pull its centre too, which comes out at −4.11 eV, so neither is given as a value.", "Part of Te 5p lies far down, among the s bands, which pull its lower mark down to −5.5 eV, so that isn't given as a value."]}, "run_times": {"this_property": ["Our DFT code, r²SCAN+rVV10 single point with density of states (28 atoms, 54 k-points, 210-point k-mesh for the density of states): 2.2 min on 16 vCPUs (AMD EPYC)."]}}